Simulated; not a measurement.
{"formula": "FePd3Pt4", "space_group": "C2/m", "property": "Bader charges", "method": {"name": "r²SCAN, with Bader's analysis of the density", "program": "our DFT code", "known_error": "In our tests on over 100 crystals, our DFT code's and VASP's mean charges of an element differed by 0.01 e in the median, and by about 0.3 e at most, in perchlorates, where our DFT code's match a calculation with all the electrons."}, "notes": ["Sites are numbered by element in the order of the structure's list, and are given only where an element's atoms differ by 0.05 e or more.", "A Bader charge is not an oxidation state: in a salt it's usually smaller, and in an alloy it also counts how the atoms share the space.", "Our own script averages the atoms' charges, and gives any maximum of the density on a bond between two like atoms of a non-metal or metalloid to those atoms.", "Electrons between the atoms, as in an electride, count as an atom's unless the density has a maximum there.", "The values leave out spin–orbit coupling.", "The remaining notes are on the crystal's structure and ground state.", "r²SCAN puts the magnetic metals Cr, Fe and Co too low in energy beside many of their compounds, so one that has been made can seem unstable, most of all where that element is among its competing phases.", "r²SCAN can give a metal moments that are too large, or that the real one lacks, and can choose the wrong order."], "caution": "The crystal's structure or ground state is in some doubt; see the notes after the results.", "values": {"mean_charges_e": {"Fe": 0.89, "Pd": 0.02, "Pt": -0.23}, "charges_of_unlike_sites_e": {"Pd1": -0.08, "Pd2": 0.07, "Pt1": -0.19, "Pt2": -0.28}, "mean_basin_volumes_Å3": {"Fe": 10.2, "Pd": 14.5, "Pt": 16.3}}, "structure": {"cell": {"a": 18.11, "b": 2.761, "c": 4.776, "beta": 95.12}, "sites": [["Fe", "2a", 0, 0, 0], ["Pd", "2d", 0, 0.5, 0.5], ["Pd", "4i", 0.2508, 0, 0.7512], ["Pt", "4i", 0.1226, 0, 0.3725], ["Pt", "4i", 0.3799, 0, 0.1231]], "relaxed_in": "r²SCAN", "starting_structure": "a calculated one from the Alexandria database"}, "ground_state": {"method": "r²SCAN", "program": "our DFT code", "energy_above_hull_meV_per_atom": 27, "magnetic_order": "ferromagnetic"}, "notes_on_the_results": {"notes": ["The remaining notes are on the crystal's structure and ground state.", "Another structure of this formula, one from Alexandria in space group I4/mmm, lies 24 meV per atom below the crystal."]}, "run_times": {"this_property": ["Our DFT code, r²SCAN single point with Bader charges (8 atoms, 768 k-points, spin-polarised): 95 s on 16 vCPUs (Intel Xeon)."]}}